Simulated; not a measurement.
{"formula": "MnZr2TaO8", "space_group": "C2/m", "property": "magnetic ordering temperature, exchange couplings and magnons", "method": {"name": "r²SCAN+U (U = 1.7 eV on Mn) fit to collinear orders' energies, with a classical Monte Carlo", "program": "The DFT code and UppASD 6.0.2", "known_error": "On oxides and fluorides with a U it was mostly too low, and came within a quarter of the measured ordering temperature for 7 of 9 in our first test but only 1 of 11 in a second, where it gave 0.1 to 2 times the measured one, and it was far too high for a ferromagnetic iodide."}, "notes": ["These values belong to the calculated collinear order, which may well not be the real one, and another order would have others.", "The couplings are from the energies of collinear orders, with the relaxed crystal held. 10 runs were made, in cells of up to 24 atoms. The k-meshes have 32 to 36 points.", "They are fitted to E = −Σ J e·e over pairs of unit vectors, so a positive J favours parallel spins. There are 5 couplings, out to 9.1 Å, which take in those of longer bonds. The fit has no separate term for 2 bonds within that reach, the shortest at 6.81 Å, so their couplings are either missing or taken in by others. They have as many terms as there are energies, so nothing tests the fit.", "The model leaves out anisotropy, which can hold a collinear order against a small gain.", "The Curie–Weiss temperature is much rougher than an ordering temperature, and can have the wrong sign where couplings compete.", "A coupling's neighbours are the number of such pairs that an atom of its first site has, on average.", "With the same couplings, quantum spins S would have mean-field and Curie–Weiss temperatures (S + 1)/S times as large as these classical ones.", "With a U the couplings and magnons may still be too strong. Classical spins order too low, which can hide that in the temperature.", "The values leave out spin–orbit coupling.", "The remaining notes are on the crystal's structure and ground state.", "In our tests on oxides, the gap in r²SCAN with a U missed measured ones by 0.5 eV on average, and was about as often too wide as too narrow.", "r²SCAN+U can choose the wrong magnetic order, or give one to a crystal that really has none."], "caution": "Some of these results are doubtful; see the notes after them.", "structure": {"cell": {"a": 6.813, "b": 6.64, "c": 6.401, "beta": 92.61}, "sites": [["Mn", "2a", 0, 0, 0], ["Zr", "4i", 0.4939, 0, 0.2451], ["Ta", "2c", 0, 0, 0.5], ["O", "4g", 0, 0.2953, 0], ["O", "4h", 0, 0.2986, 0.5], ["O", "4i", 0.1769, 0, 0.252], ["O", "4i", 0.205, 0, 0.7226]], "relaxed_in": "r²SCAN+U (U = 1.7 eV on Mn)", "starting_structure": "a calculated one from the Alexandria database"}, "values": {"curie_temperature_K": null, "mean_field_temperature_K": 13, "curie_weiss_temperature_K": 13, "model_keeps_the_order": false, "magnon_bandwidth_meV": null, "mean_spins_with_what_they_induce_μB": {"Mn": 4.0}, "chief_couplings": [{"pair": "Mn–Mn", "distance_Å": 4.76, "neighbours": 4, "J_meV": 0.1}, {"pair": "Mn–Mn", "distance_Å": 6.4, "neighbours": 2, "J_meV": 1.1}, {"pair": "Mn–Mn", "distance_Å": 6.64, "neighbours": 2, "J_meV": 0.46}, {"pair": "Mn–Mn", "distance_Å": 7.85, "neighbours": 4, "J_meV": -0.04}, {"pair": "Mn–Mn", "distance_Å": 9.13, "neighbours": 2, "J_meV": -0.05}]}, "ground_state": {"method": "r²SCAN+U", "program": "dft", "energy_above_hull_meV_per_atom": 56, "magnetic_order": "ferromagnetic", "kind_of_order_is_decided_in_this_method": false}, "notes_on_the_results": {"notes": ["All of one atom's couplings add up to: Mn +3.27 meV.", "Cooled in UppASD, the model ends in a spiral with a period of about 26 Å, 0.01 meV per spin below this order. That gain is 0.5% of the cooled state's energy. In that state the Mn–Mn pairs at 4.76 Å that are parallel in this order have a mean cosine of +0.67, and the Mn–Mn pairs at 9.13 Å that are parallel in this order have a mean cosine of −0.10.", "In a classical Monte Carlo (UppASD) the cooled state orders at 7.0 K, against 13 K in mean field. Since that state isn't the collinear order that was calculated, only the mean-field figure, which is nearly the same for both, is given as a value.", "The remaining notes are on the crystal's structure and ground state.", "The magnetic order is undecided, since the lowest states are too close to rank with confidence."]}, "run_times": {"this_property": ["r²SCAN+U single point, 6 runs (24 atoms, spin-polarised): from 22 s (32 k-points) to 29 s (36 k-points) on 4 vCPUs (AMD EPYC), summing to 2.5 min.", "r²SCAN+U single point, 4 runs (24 atoms, spin-polarised): from 11 s (32 k-points) to 15 s (36 k-points) on 16 vCPUs (AMD EPYC), summing to 51 s.", "UppASD, classical Heisenberg Monte Carlo temperature scan with the model's ground state (1 spin and 7 couplings per cell, supercells of some thousands of spins): 34 s on 16 vCPUs (AMD EPYC).", "Together these used 33 vCPU-minutes."]}}